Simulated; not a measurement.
{"formula": "MgAu5In4", "space_group": "P1", "property": "plasma frequency and Fermi velocity", "method": {"name": "r²SCAN", "program": "The DFT code and BoltzTraP2 26.3.1", "known_error": "In our tests on 28 metals, its plasma frequencies missed the measured ones by 13% in the median and were mostly too high, most of all in the magnets Fe and FeSn, at 1.7 and 2.6 times the measured."}, "notes": ["BoltzTraP2 interpolated the bands from 11858 irreducible k-points. The sums over the Fermi surface are at 300 K, without spin–orbit coupling. The plasma frequency is Drude's, unscreened. All electrons are taken to have one mean free path λ, which isn't calculated. Correlations that make electrons heavier are left out."], "values": {"plasma_frequency_eV": 5.65, "rms_fermi_velocity_1e5_m_per_s": 9.0, "resistivity_times_mean_free_path_1e-16_ohm_m2": 14.8, "lowest_plasma_frequency_eV": 5.34, "highest_plasma_frequency_eV": 5.95, "resistivity_times_mean_free_path_along_best_axis_1e-16_ohm_m2": 13.4, "resistivity_times_mean_free_path_along_worst_axis_1e-16_ohm_m2": 16.4}, "structure": {"cell": {"a": 5.587, "b": 5.818, "c": 7.212, "alpha": 96.93, "beta": 107.1, "gamma": 104.8}, "sites": [["Mg", "1a", 0, 0, 0], ["Au", "1a", 0.1694, 0.6392, 0.8071], ["Au", "1a", 0.3544, 0.2913, 0.3514], ["Au", "1a", 0.5481, 0.1033, 0.0336], ["Au", "1a", 0.7802, 0.8203, 0.5892], ["Au", "1a", 0.9903, 0.5275, 0.1439], ["In", "1a", 0.2774, 0.8728, 0.5086], ["In", "1a", 0.5453, 0.6701, 0.1736], ["In", "1a", 0.576, 0.4339, 0.7694], ["In", "1a", 0.8895, 0.2597, 0.4627]], "relaxed_in": "r²SCAN", "starting_structure": "a calculated one from the Alexandria database"}, "ground_state": {"method": "r²SCAN", "program": "dft", "energy_above_hull_meV_per_atom": 81, "magnetic_order": "none"}, "notes_on_the_results": {"notes": ["The plasma frequency is 5.95 eV at 21° from a, 5.65 at 21° from [101] and 5.34 at 24° from the normal to the ac plane, with a root mean square of 5.65. On their own k-mesh, these sums have 0.32 states per eV and atom at the Fermi level.", "The resistivity times λ is 13.4 × 10⁻¹⁶ Ω m² at 27° from a, 14.9 at 11° from [101] and 16.4 at 23° from the normal to the ac plane, with a harmonic mean of 14.8."]}, "run_times": {"this_property": ["r²SCAN single point with band energies, 22 runs (10 atoms, 245 k-points): from 27 s (bands at 212 k-points) to 82 s (bands at 1,185 k-points) on 16 vCPUs, summing to 20 min.", "BoltzTraP2, band interpolation and Boltzmann transport, 3 runs (10 atoms, 5 bands): from 9 s (212 irreducible k-points) to 18 s (1,406 irreducible k-points) on 4 vCPUs (AMD EPYC), summing to 38 s.", "BoltzTraP2, band interpolation and Boltzmann transport, 2 runs (10 atoms, 5 bands): 78 s (4,106 irreducible k-points) and 5.8 min (11,858 irreducible k-points) on 32 vCPUs.", "Together these used 9.3 vCPU-hours."]}}